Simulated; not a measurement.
{"formula": "Cu2V2O7", "space_group": "Fdd2", "property": "lattice thermal conductivity", "of": {"temperature_K": 300}, "method": {"name": "the phonons' Boltzmann equation with three-phonon, four-phonon and isotope scattering but none by spins, and wave-like tunnelling between branches, on forces from r²SCAN", "program": "The DFT code, and phono3py 4.13, with our own scripts for the force constants, the four-phonon rates and the isotopes' scattering", "known_error": "In our test of r²SCAN near 300 K on 44 crystals that are bonded in three dimensions, it lay typically 13% above single crystals' measured values and 50% above polycrystals', and one in ten was off by a factor of 2. None of those was a metal or a magnet, or held hydrogen. Our first tests had four-phonon rates from the quartic constants alone. With this record's method, on r²SCAN's or r²SCAN+rVV10's forces from the DFT code, 68 crystals' conductivities near 300 K lay a median of 12% above their measured values, and missed them by a factor of 1.3 on average. Most of those have no molecular ion."}, "notes": ["The conductivity is a mean over directions, for the perfect lattice as it is at 0 K, whether or not that survives to this temperature.", "The force constants were fitted to the forces in 70 randomly displaced supercells, with Born charges found by perturbation theory with PBEsol+U, on the crystal as relaxed in that, with a U of 7 eV on Cu and 2.4 eV on V.", "The forces are those of the antiferromagnetic state that was calculated, at 0 K. Heat that the spins carry is left out, and so is their scattering of phonons. That scattering would lower the lattice's part, above all where the spins are disordered. In our test at 300 K, MnF₂, MnO and MnTe, and NiO and Fe₂O₃ with a U, came out at 0.7 to 1.4 times their measured conductivities, but Cr₂O₃ at 3.4 times.", "The strongest bonds set the cubic forces' share, which says little of a loosely held atom.", "The carriers' medians are weighted by the heat that each mode carries, and that of the free path needn't be the product of the other two. These medians follow whichever modes still carry the heat, so more scattering can raise them.", "Branches are counted from the lowest at each wavevector.", "The phonons' mesh has 300 wavevectors, and a listed mode's share of the heat is that of all its equivalent wavevectors together. The modes nearest Γ also stand for the longer waves that the mesh misses, so their shares, and those of the lowest frequencies, depend on the mesh. The four-phonon rates are sampled at random, so the lifetime and share of a mode that is scattered mostly that way can be far off.", "Tunnelling between branches is in the conductivity, and is left out of the shares of the heat and of the medians.", "The grains' walls are taken to scatter every phonon. The values by axis within one grain have the bulk crystal's tunnelling.", "An element's sites are numbered in the order in which the structure lists them.", "The heat capacity and the diffusivity too are the vibrations' alone.", "Wavevectors q are in the reciprocal axes of the conventional cell.", "The remaining notes are on the crystal's structure and ground state.", "A real form can lie above another if it is made at high pressure or temperature. DFT can also misrank two forms, as r²SCAN puts rutile above anatase, and hcp Co above bcc.", "r²SCAN can choose the wrong magnetic order, or give one to a crystal that really has none."], "caution": "The crystal's structure or ground state is in some doubt; see the notes after the results.", "structure": {"cell": {"a": 8.594, "b": 20.524, "c": 6.371}, "sites": [["Cu", "16b", 0.1184, 0.0851, 0], ["V", "16b", 0.0958, 0.3002, 0.7309], ["O", "8a", 0, 0, 0.3985], ["O", "16b", 0.0562, 0.248, 0.2713], ["O", "16b", 0.0586, 0.3563, 0.5279], ["O", "16b", 0.0987, 0.0883, 0.7036]], "relaxed_in": "r²SCAN", "starting_structure": "a measured one from the Crystallography Open Database"}, "values": {"conductivity_W_per_m_K": 1.7, "conductivity_by_axis_W_per_m_K": {"a": 1.6, "b": 1.3, "c": 2.1}, "isotopically_pure_conductivity_W_per_m_K": 1.7, "conductivity_in_100_nm_grains_W_per_m_K": 1.5, "conductivity_by_axis_within_one_100_nm_grain_W_per_m_K": {"a": 1.4, "b": 1.2, "c": 2.0}, "frequency_below_which_heat_is_carried_in_100_nm_grains_cm-1": {"50%": 85, "90%": 278}, "percent_of_heat_by_the_lowest_three_branches_in_100_nm_grains": 37, "lattice_thermal_diffusivity_mm2_per_s": 0.7, "isochoric_heat_capacity_MJ_per_m3_K": 2.41, "heat_carriers": {"median_free_path_nm": null, "median_speed_km_per_s": 2.0, "median_lifetime_ps": null, "percent_of_heat_capacity_that_carries_half_the_heat": null}, "frequency_below_which_heat_is_carried_cm-1": {"50%": 73, "90%": 257}, "percent_of_heat_by_frequency_cm-1": {"0 to 50": 38, "50 to 100": 25, "100 to 150": 13, "150 to 200": 8, "200 to 250": 5, "250 to 300": 3, "300 to 350": 3, "over 350": 4}, "percent_of_heat_by_branch": {"1": 19, "2": 18, "3": 7, "4": 2, "5": 3, "6": 2, "7 to 66": 48}, "modes_that_carry_the_most_heat": [{"branch": 1, "at": "q = (1/5, 0, 0)", "equivalent_wavevectors": 2, "frequency_cm-1": 23, "speed_km_per_s": 2.8, "lifetime_ps": null, "percent_of_heat": null}, {"branch": 3, "at": "q = (0, 1/3, 0)", "equivalent_wavevectors": 2, "frequency_cm-1": 28, "speed_km_per_s": 5.0, "lifetime_ps": null, "percent_of_heat": null}, {"branch": 2, "at": "q = (1/5, 1/3, 0)", "equivalent_wavevectors": 4, "frequency_cm-1": 28, "speed_km_per_s": 3.0, "lifetime_ps": null, "percent_of_heat": null}, {"branch": 2, "at": "q = (1/5, 0, 0)", "equivalent_wavevectors": 2, "frequency_cm-1": 25, "speed_km_per_s": 3.1, "lifetime_ps": null, "percent_of_heat": null}, {"branch": 2, "at": "q = (0, 1/3, 0)", "equivalent_wavevectors": 2, "frequency_cm-1": 18, "speed_km_per_s": 3.1, "lifetime_ps": null, "percent_of_heat": null}, {"branch": 2, "at": "q = (0, 1/3, 1/5)", "equivalent_wavevectors": 4, "frequency_cm-1": 35, "speed_km_per_s": 2.8, "lifetime_ps": null, "percent_of_heat": null}, {"branch": 1, "at": "q = (1/5, 1/3, 0)", "equivalent_wavevectors": 4, "frequency_cm-1": 17, "speed_km_per_s": 2.2, "lifetime_ps": null, "percent_of_heat": null}, {"branch": 7, "at": "q = (0, 0, 1/5)", "equivalent_wavevectors": 2, "frequency_cm-1": 75, "speed_km_per_s": 6.0, "lifetime_ps": null, "percent_of_heat": null}], "heat_capacity_weighted_anharmonic_linewidth_percent_of_frequency": 3.8, "cubic_forces_at_classical_thermal_displacements_percent_of_harmonic": 16, "four_phonon_percent_of_heat_carrying_phonons_scattering": 19, "tunnelling_percent_of_conductivity": 32}, "ground_state": {"method": "r²SCAN", "program": "dft", "energy_above_hull_meV_per_atom": 8, "magnetic_order": "antiferromagnetic"}, "notes_on_the_results": {"notes": ["The isotopes' scattering is by Tamura's formula, with each atom's density of modes from our own sum over 15,151 wavevectors, in place of phono3py's widths.", "The four-phonon rates are our own sum of the golden rule. Beside the quartic constants, their amplitude has the cubic ones in second order, which cancel much of the quartic term where stiff bonds swing.", "Resonances, which the three-phonon rates already count, are subtracted from the four-phonon ones, and a rate that then falls below zero is set to zero.", "The conductivity along b may not be converged, since the mesh of phonons has no more wavevectors along b than the coarser one that checks it.", "In a piezoelectric crystal single modes' lifetimes are sensitive to the dynamical quadrupoles, which are left out. So the listed modes have no lifetimes or shares of the heat, and only the speed is given for the carriers.", "The conductivity would be 19% higher without four-phonon scattering, and 2% higher in the relaxation-time approximation.", "Our own correction for the longest sound waves, which phono3py's mesh samples poorly, gives 7% of the conductivity.", "Tunnelling isn't calculated again for the mean values without four-phonon scattering, with one isotope of each element and in grains, but is held at 0.55 W/(m K).", "By the fitted force constants, the lowest optical mode at Γ is 43 cm⁻¹, with 65% of its kinetic energy on O (28% on O1 and 27% on O2), 24% on Cu and 12% on V; and the lowest mode of the waves that double the cell, at q = (1/2, 1/2, 1/2), is 28 cm⁻¹, with 48% of its kinetic energy on O (20% on O2 and 17% on O1), 41% on Cu and 11% on V. Under 40 cm⁻¹ the fit can be off by tens of cm⁻¹, and can hide a weak instability.", "A separate calculation of its harmonic spectrum, by frozen waves, found no imaginary mode at its own wavevectors.", "The remaining notes are on the crystal's structure and ground state.", "The crystal lies 8 meV per atom above another structure of this formula, a measured one (COD 9009357) in space group C2/c.", "Without a U, the gap in r²SCAN of a compound with moments on an open d shell can be several times too narrow."]}, "run_times": {"this_property": ["Drawing of randomly displaced supercells: 1 s on 4 vCPUs (AMD EPYC).", "r²SCAN single point, 74 runs (spin-polarised): from 24 s (66 atoms, 2×2×2 k-mesh) to 1.9 min (88 atoms, 2×2×2 k-mesh) on 16 vCPUs, summing to 69 min.", "PBEsol+U single point, 4 runs (22 atoms, spin-polarised): from 16 s (25 k-points, light settings) to 37 s (48 k-points) on 4 vCPUs (AMD EPYC), summing to 1.7 min.", "PBEsol+U single point (22 atoms, 135 k-points, spin-polarised): 27 s on 16 vCPUs (AMD EPYC).", "PBEsol+U search for the lowest filling of the orbitals, 2 runs (22 atoms, 9 k-points, spin-polarised, light settings): 13 to 28 s each on 4 vCPUs (AMD EPYC).", "PBEsol+U relaxation (22 atoms, 48 k-points, spin-polarised, 7 steps): 24 s on 16 vCPUs (AMD EPYC).", "PBEsol+U single point with band energies, 2 runs (22 atoms, 135 k-points, spin-polarised): 35 s (bands at 25 k-points) and 56 s (bands at 90 k-points) on 16 vCPUs (AMD EPYC).", "PBEsol+U DFPT permittivity and Born charges with their ground state (22 atoms, 75 k-points, 144-point k-mesh for the field's response in a reduced basis, spin-polarised): 7.5 min on 16 vCPUs (AMD EPYC).", "phono3py and our own script, phonon Boltzmann transport with three-phonon scattering and randomly sampled four-phonon processes, after a fit of force constants to given forces (22 atoms, 300 three-phonon q-points): 11 min on 16 vCPUs (AMD EPYC).", "Together these used 24 vCPU-hours."]}}